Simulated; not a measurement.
{"formula": "Ca3Cd2In", "space_group": "Cmmm", "property": "optical response and colour of a metal", "method": {"name": "r²SCAN", "program": "dft", "known_error": "In our tests on 21 metals, its reflectance near 633 nm missed the measured one by 4 percentage points in the median, but by 19 to 28 in copper, TiN and AuAl₂, and in an earlier test by 38 in VN."}, "notes": ["The spectrum is that of independent particles, without local fields or spin–orbit coupling. The free electrons' damping isn't calculated, but taken as 0.1 eV. The transitions between bands are smeared by 0.1 eV, and their lifetimes, which would smooth peaks and dips, are left out.", "A reflectance is a flat surface's at normal incidence, and the colour is that of its mirror reflection in daylight. They and ε are means over polarisations. The film is free-standing and has that mean ε, and the sunlight is AM1.5G. The sphere is far smaller than the wavelength, and a value for a range is a mean over photon energy. The dip is the lowest clear local minimum from 390 to 750 nm, and its place is only rough.", "The lowest plasmon is taken as the first energy at which ε₁ rises through zero with an ε₂ under 2, or under 5 if that zero is sharp. The strongest peak of energy loss can lie far higher. Over 8 eV ε₁ often grazes zero, so the plasmon can be many eV wide, and another zero could have counted. Its energy hasn't been tested against measurement."], "values": {"unscreened_plasma_energy_of_free_electrons_eV": 5.77, "least_unscreened_plasma_energy_over_polarisations_eV": 5.61, "polarisation_of_plasmon_and_onset": "none, as they are those of the mean ε", "lowest_plasmon_eV": 10.03, "interband_onset_eV": null, "reflectance_percent": {"450 nm": 58, "550 nm": 54, "633 nm": 50, "650 nm": 49}, "permittivity_at_633_nm": {"ε1": -2.6, "ε2": 12}, "dip_in_reflectance": {"wavelength_nm": 660, "reflectance_percent": 49}, "interband_ε2": {"0.5 eV": 43, "0.75 eV": 15, "1 eV": 8.4, "1.25 eV": 6.1, "1.5 eV": 5.8, "2 eV": 12, "3 eV": 6.4, "5 eV": 3.2}, "plasmonic_quality_−ε1/ε2_at_633_nm": 0.22, "colour_CIELAB": {"L*": 78, "a*": -2, "b*": -3, "C*": 4}, "sunlight_absorbed_by_an_opaque_piece_percent": 32, "daylight_through_a_10_nm_film_percent": 35, "width_of_hyperbolic_range_eV": 0.0, "absorption_of_a_small_sphere_in_water_um2_per_um3": {"400 to 700 nm": 28, "700 to 1350 nm": 8.6}, "mean_interband_ε2_from_800_to_2500_nm": 12}, "structure": {"cell": {"a": 5.395, "b": 16.205, "c": 3.837}, "sites": [["Ca", "2a", 0, 0, 0], ["Ca", "4i", 0, 0.3325, 0], ["Cd", "4j", 0, 0.1657, 0.5], ["In", "2c", 0.5, 0, 0.5]], "relaxed_in": "r²SCAN", "starting_structure": "a calculated one from the Alexandria database"}, "ground_state": {"method": "r²SCAN", "program": "dft", "energy_above_hull_meV_per_atom": 4, "magnetic_order": "none"}, "notes_on_the_results": {"notes": ["The free electrons' plasma energy is 5.77 eV (5.6 along a, 5.7 along b and 6.0 along c). With the transitions between bands, the lowest plasmon lies at 10.03 eV, where the mean ε₁ rises through zero and ε₂, with the free electrons' part, is 0.55.", "Up to 8 eV, the mean ε₂ of the transitions between bands has a local peak of 12 at 2.1 eV. It is already over 1 at 0.3 eV, the lowest energy that is looked at, so no onset is given. A clear window, in which it stays under 1 just above the plasmon, is looked for only where the plasmon lies under 5 eV.", "At 633 nm, depending on the polarisation, it reflects 49% along a, 48% along b and 53% along c, a contrast of 5 points.", "Between 0.5 and 5 eV, a small sphere of it in water absorbs with its most prominent peak at 1.75 eV, where its cross-section for each volume is 22 μm² per μm³ and ε is −4.0 + 8.1i for the polarisation that absorbs most. By 5 eV that cross-section has risen further, to 156. The sphere's plasmon needs ε₁ near −3.5 and a small ε₂."]}, "run_times": {"this_property": ["r²SCAN single point with independent-particle optics (6 atoms, 336 k-points, 168-point k-mesh for the optics, 106 bands, k·p interpolation between the k-points): 85 s on 4 vCPUs (Intel Xeon)."]}}